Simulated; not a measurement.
{"formula": "Cs3NdNb2O8", "space_group": "P-3m1", "property": "refractive index and optical absorption", "method": {"name": "r²SCAN by independent particles, moved to HSE06's gap, without excitons, local fields, phonons or spin–orbit coupling", "program": "our DFT code", "known_error": "We have no test with 4f electrons held in the core, and in our tests on 54 other crystals with direct gaps over 1.2 eV, it missed the refractive index measured below the gap by 3% on average."}, "notes": ["The 4f electrons of Nd are held in the core, so every transition from or to them is missing, and the real crystal can absorb light below these onsets.", "The onsets share the error of HSE06's gap. In our tests on 35 oxides of early transition metals to which it gave over 4 eV, HSE06's gap was always wider than the measured one, mostly an edge of absorption, by 1.0 eV on average.", "The remaining notes are on the crystal's structure and ground state.", "Nd is calculated as trivalent, with its 4f electrons held in the core, so their moment and levels are left out. Its PAW file is pslibrary's, regenerated with an added f projector that was set by agreement with VASP.", "The gap in r²SCAN is usually too narrow, but the 4f levels that are left out, above all Pr's and Tb's, can really lie inside a wide gap, and make the real one narrower still."], "structure": {"cell": {"a": 6.416, "c": 8.372}, "sites": [["Cs", "1a", 0, 0, 0], ["Cs", "2d", "1/3", "2/3", 0.2926], ["Nd", "1b", 0, 0, 0.5], ["Nb", "2d", "1/3", "2/3", 0.7398], ["O", "2d", "1/3", "2/3", 0.9538], ["O", "6i", 0.1741, 0.8259, 0.6659]], "relaxed_in": "r²SCAN", "starting_structure": "a calculated one from the Alexandria database"}, "values": {"refractive_index_at_long_wavelengths": 1.8, "electronic_permittivity": 3.24, "refractive_index_at_589_nm": 1.83, "refractive_index_at_589_nm_by_polarisation": {"across c": 1.82, "along c": 1.85}, "birefringence_at_long_wavelengths": 0.034, "birefringence_at_589_nm": 0.036, "abbe_number": 40, "onset_of_direct_absorption_at_1_per_μm_eV": 5.93, "onset_above_band_gap_eV": 0.09, "onset_of_direct_absorption_at_10_per_μm_eV": 6.35, "direct_absorption_at_589_nm_per_μm": 0, "efficiency_of_an_ideal_solar_cell_0.5_μm_thick_by_direct_absorption_percent": 0.0}, "ground_state": {"method": "r²SCAN", "program": "our DFT code", "energy_above_hull_meV_per_atom": 12, "magnetic_order_without_4f_moments": "none"}, "notes_on_the_results": {"notes": ["Every transition is moved up by 1.03 eV, which makes the least direct gap 5.92 eV, as in HSE06. The band gap in HSE06 is 5.83 eV, and without phonons nothing is absorbed between the two.", "The transition across r²SCAN's least direct gap, at Γ, is weak: its Kane energy 2|p|²/m is 0.75 eV, as a mean over polarisations (0.26 across c and 1.7 along c). Several states lie at each end, and the Kane energy is summed over those at one end. The first transition at that point whose mean Kane energy is 1 eV or more lies 0.42 eV higher.", "Some polarisation reaches 1 per μm at 5.92 eV, and at 6.01 eV all of them do, a spread of 0.09 eV. By axis, it is first reached at 6.01 eV across c and 5.92 eV along c.", "Up to 13 eV, the mean ε₂, smoothed by 0.1 eV, has 5 peaks, of which the lowest in energy and the most prominent are 4.3 at 7.1 eV, 4.3 at 7.5 eV, 4.3 at 8.6 eV and 4.5 at 9.4 eV."]}, "run_times": {"this_property": ["Our DFT code, HSE06 single point with band energies (14 atoms, 18 k-points, bands at 2 k-points): 57 s on 16 vCPUs (Intel Xeon).", "Our DFT code, r²SCAN single point with independent-particle optics (14 atoms, 72 k-points, 128 bands, k·p interpolation between the k-points): 79 s on 4 vCPUs (Intel Xeon).", "Our DFT code, r²SCAN single point with independent-particle optics (14 atoms, 72 k-points, 1 k-point for the optics, 49 empty bands): 24 s on 4 vCPUs (Intel Xeon).", "Together these used 22 vCPU-minutes."]}}